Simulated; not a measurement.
{"material": "amorphous Sc₀.₈Nb₀.₂O₁.₇ on 4H-SiC", "family": "amorphous insulators on GaN and silicon carbide", "design": {"channel": "4H-SiC", "host": "Sc", "guest": "Nb", "share": 0.2, "nitrogen": 0}, "what": "one periodic stack of amorphous Sc₀.₈Nb₀.₂O₁.₇ and 4H-SiC(0001), with two interfaces", "formula": "Nb7Sc29C120H24O73Si120", "method": "Quenched from the melt with the learned potential PET-MAD, and partly relaxed in r²SCAN with the channel's inner planes held. The barriers use this stack's line-up, HSE06 edges for the channel, and dielectric-dependent PBE0 edges for the vibrating glass. The channel is two mirrored halves, whose backs are capped with hydrogen and face each other across a gap.", "check_against_measurements": {"summary": "Barriers for holes were compared with 18 photoemission values from three groups, mostly of simple oxides on GaN. A change of insulator within one group's values was 0.63 eV off, against 1.03 eV for predicting no change, but among the metal oxides alone it was hardly better than predicting no change. Barriers for electrons failed the same check (1.6 eV off, no better than no change), and oxynitrides, the interface's own dipole and the other properties are unchecked.", "properties": {"barrier for holes": {"bar": "missed, with an error in a change of 0.63 eV, where 0.5 was allowed and predicting no change gives 1.03", "least_change_taken_as_resolved": "0.65 eV"}}, "failed": {"barrier for electrons": "an error in a change of 1.63 eV, against a bar of 0.50 and 1.60 for predicting no change"}}, "known_limit": "Against 12 measured cases on GaN and SiC, ten of this method's conduction edges were within about 0.8 eV, as often high as low. MgO's was about 3 eV too low, and that of an oxide of Al and Ti 1.5 eV too high. So a change in the barrier for electrons between insulators was no better than predicting none.", "caveats": ["By our own rule, a cell is partly crystallised if its cations' strongest Bragg peak is over half a perfect crystal's. Glassy ones have 0.15 to 0.4 of it, and some lie between.", "The hybrid's gaps of these glasses can miss those of real films by about 2 eV either way. Silica's is 9.9 eV against a measured 8.9 (Afanas'ev and Stesmans, 2000), and MgO's barriers on GaN are 2.3 eV for holes and 0.1 for electrons, against a measured 1.2 and 2.8 (Supardan and colleagues, 2019)."], "quench_ps": 13.8, "partly_crystallised": false, "strongest_bragg_peak_of_the_cations": 0.239, "barriers_ev": {"electrons": 0.448, "holes": 1.988}, "r2scan_gap_at_one_k_point_ev": 2.198, "largest_force_left_ev_angstrom": 0.118, "structure_from_learned_potential": {"lattice_angstrom": [[9.228, 5.328, 0.0], [-9.228, 5.328, 0.0], [0.0, 0.0, 46.524]], "sites_fractional": [["Si", 0.9969, 0.4989, 0.5878], ["Si", 0.164, 0.832, 0.5909], ["Si", 0.9997, 0.0003, 0.5907], ["Si", 0.164, 0.3347, 0.588], ["Si", 0.331, 0.6681, 0.5892], ["Si", 0.3303, 0.1667, 0.5897], ["Si", 0.4955, 0.4974, 0.5888], ["Si", 0.6641, 0.8328, 0.5893], ["Si", 0.4968, 0.002, 0.5897], ["Si", 0.6614, 0.3316, 0.5888], ["Si", 0.8291, 0.6655, 0.5892], ["Si", 0.8302, 0.1644, 0.5885], ["C", 0.1642, 0.6672, 0.5757], ["C", 0.3291, 0.9989, 0.5763], ["C", 0.1643, 0.1666, 0.576], ["C", 0.331, 0.5015, 0.5754], ["C", 0.4981, 0.835, 0.5763], ["C", 0.4963, 0.3314, 0.5754], ["C", 0.6634, 0.6659, 0.5754], ["C", 0.8327, 0.9989, 0.5761], ["C", 0.6642, 0.1659, 0.5756], ["C", 0.8296, 0.4989, 0.5757], ["C", 0.9987, 0.8331, 0.5768], ["C", 0.9963, 0.3317, 0.5749], ["Si", 0.1664, 0.6673, 0.535], ["Si", 0.3323, 0.9996, 0.5354], ["Si", 0.1662, 0.1663, 0.5352], ["Si", 0.3331, 0.5006, 0.5349], ["Si", 0.4997, 0.8337, 0.5353], ["Si", 0.4992, 0.3328, 0.5349], ["Si", 0.6662, 0.6666, 0.535], ["Si", 0.8335, 0.9996, 0.5352], ["Si", 0.666, 0.1664, 0.5349], ["Si", 0.8324, 0.4998, 0.535], ["Si", 0.0001, 0.8335, 0.5355], ["Si", 0.9993, 0.3329, 0.5346], ["C", 0.1667, 0.5, 0.5215], ["C", 0.3333, 0.8333, 0.5215], ["C", 0.1667, 1.0, 0.5215], ["C", 0.3333, 0.3333, 0.5215], ["C", 0.5, 0.6667, 0.5215], ["C", 0.5, 0.1667, 0.5215], ["C", 0.6667, 0.5, 0.5215], ["C", 0.8333, 0.8333, 0.5215], ["C", 0.6667, 1.0, 0.5215], ["C", 0.8333, 0.3333, 0.5215], ["C", 0.0, 0.6667, 0.5215], ["C", 0.0, 0.1667, 0.5215], ["Si", 0.1667, 0.5, 0.4808], ["Si", 0.3333, 0.8333, 0.4808], ["Si", 0.1667, 1.0, 0.4808], ["Si", 0.3333, 0.3333, 0.4808], ["Si", 0.5, 0.6667, 0.4808], ["Si", 0.5, 0.1667, 0.4808], ["Si", 0.6667, 0.5, 0.4808], ["Si", 0.8333, 0.8333, 0.4808], ["Si", 0.6667, 1.0, 0.4808], ["Si", 0.8333, 0.3333, 0.4808], ["Si", 0.0, 0.6667, 0.4808], ["Si", 0.0, 0.1667, 0.4808], ["C", 0.1667, 0.6667, 0.4672], ["C", 0.3333, 0.0, 0.4672], ["C", 0.1667, 0.1667, 0.4672], ["C", 0.3333, 0.5, 0.4672], ["C", 0.5, 0.8333, 0.4672], ["C", 0.5, 0.3333, 0.4672], ["C", 0.6667, 0.6667, 0.4672], ["C", 0.8333, 0.0, 0.4672], ["C", 0.6667, 0.1667, 0.4672], ["C", 0.8333, 0.5, 0.4672], ["C", 0.0, 0.8333, 0.4672], ["C", 0.0, 0.3333, 0.4672], ["Si", 0.1667, 0.6667, 0.4267], ["Si", 0.3333, 0.0, 0.4267], ["Si", 0.1667, 0.1667, 0.4267], ["Si", 0.3333, 0.5, 0.4267], ["Si", 0.5, 0.8333, 0.4267], ["Si", 0.5, 0.3333, 0.4267], ["Si", 0.6667, 0.6667, 0.4267], ["Si", 0.8333, 0.0, 0.4267], ["Si", 0.6667, 0.1667, 0.4267], ["Si", 0.8333, 0.5, 0.4267], ["Si", 0.0, 0.8333, 0.4267], ["Si", 0.0, 0.3333, 0.4267], ["C", 1.0, 0.5, 0.4133], ["C", 0.1667, 0.8333, 0.4133], ["C", 0.0, 0.0, 0.4133], ["C", 0.1667, 0.3333, 0.4133], ["C", 0.3333, 0.6667, 0.4133], ["C", 0.3333, 0.1667, 0.4133], ["C", 0.5, 0.5, 0.4133], ["C", 0.6667, 0.8333, 0.4133], ["C", 0.5, 1.0, 0.4133], ["C", 0.6667, 0.3333, 0.4133], ["C", 0.8333, 0.6667, 0.4133], ["C", 0.8333, 0.1667, 0.4133], ["Si", 1.0, 0.5, 0.3726], ["Si", 0.1667, 0.8333, 0.3726], ["Si", 0.0, 0.0, 0.3726], ["Si", 0.1667, 0.3333, 0.3726], ["Si", 0.3333, 0.6667, 0.3726], ["Si", 0.3333, 0.1667, 0.3726], ["Si", 0.5, 0.5, 0.3726], ["Si", 0.6667, 0.8333, 0.3726], ["Si", 0.5, 1.0, 0.3726], ["Si", 0.6667, 0.3333, 0.3726], ["Si", 0.8333, 0.6667, 0.3726], ["Si", 0.8333, 0.1667, 0.3726], ["C", 0.1667, 0.6667, 0.359], ["C", 0.3333, 0.0, 0.359], ["C", 0.1667, 0.1667, 0.359], ["C", 0.3333, 0.5, 0.359], ["C", 0.5, 0.8333, 0.359], ["C", 0.5, 0.3333, 0.359], ["C", 0.6667, 0.6667, 0.359], ["C", 0.8333, 0.0, 0.359], ["C", 0.6667, 0.1667, 0.359], ["C", 0.8333, 0.5, 0.359], ["C", 0.0, 0.8333, 0.359], ["C", 0.0, 0.3333, 0.359], ["H", 0.1667, 0.6667, 0.336], ["H", 0.3333, 0.0, 0.336], ["H", 0.1667, 0.1667, 0.336], ["H", 0.3333, 0.5, 0.336], ["H", 0.5, 0.8333, 0.336], ["H", 0.5, 0.3333, 0.336], ["H", 0.6667, 0.6667, 0.336], ["H", 0.8333, 0.0, 0.336], ["H", 0.6667, 0.1667, 0.336], ["H", 0.8333, 0.5, 0.336], ["H", 0.0, 0.8333, 0.336], ["H", 0.0, 0.3333, 0.336], ["Si", 0.0021, 0.5025, 0.9999], ["Si", 0.172, 0.8376, 0.0018], ["Si", 0.0045, 0.0033, 0.9998], ["Si", 0.1664, 0.3349, 0.9988], ["Si", 0.3353, 0.6702, 0.9998], ["Si", 0.3323, 0.1707, 0.999], ["Si", 0.5015, 0.5017, 0.999], ["Si", 0.6709, 0.8377, 0.9989], ["Si", 0.5008, 0.0035, 0.0004], ["Si", 0.6711, 0.337, 0.9998], ["Si", 0.8368, 0.6704, 0.9984], ["Si", 0.8353, 0.1691, 0.9999], ["C", 0.1695, 0.6691, 0.0136], ["C", 0.3362, 0.0057, 0.0139], ["C", 0.1683, 0.1699, 0.0135], ["C", 0.3342, 0.5025, 0.0126], ["C", 0.5029, 0.8367, 0.013], ["C", 0.502, 0.335, 0.0126], ["C", 0.6693, 0.6698, 0.0124], ["C", 0.8363, 0.0024, 0.0128], ["C", 0.6681, 0.1687, 0.0134], ["C", 0.8351, 0.5036, 0.0131], ["C", 0.0029, 0.8357, 0.0134], ["C", 0.001, 0.3351, 0.0135], ["Si", 0.1671, 0.6666, 0.0542], ["Si", 0.3339, 0.0015, 0.0543], ["Si", 0.167, 0.1673, 0.0539], ["Si", 0.3333, 0.5004, 0.0536], ["Si", 0.5006, 0.8337, 0.0539], ["Si", 0.5003, 0.3336, 0.0536], ["Si", 0.6672, 0.6673, 0.0535], ["Si", 0.8338, 0.0003, 0.0538], ["Si", 0.6669, 0.1671, 0.0541], ["Si", 0.8333, 0.5007, 0.0538], ["Si", 0.0002, 0.8336, 0.054], ["Si", 0.0002, 0.3334, 0.0539], ["C", 0.1667, 0.5, 0.0675], ["C", 0.3333, 0.8333, 0.0675], ["C", 0.1667, 1.0, 0.0675], ["C", 0.3333, 0.3333, 0.0675], ["C", 0.5, 0.6667, 0.0675], ["C", 0.5, 0.1667, 0.0675], ["C", 0.6667, 0.5, 0.0675], ["C", 0.8333, 0.8333, 0.0675], ["C", 0.6667, 1.0, 0.0675], ["C", 0.8333, 0.3333, 0.0675], ["C", 0.0, 0.6667, 0.0675], ["C", 0.0, 0.1667, 0.0675], ["Si", 0.1667, 0.5, 0.1082], ["Si", 0.3333, 0.8333, 0.1082], ["Si", 0.1667, 1.0, 0.1082], ["Si", 0.3333, 0.3333, 0.1082], ["Si", 0.5, 0.6667, 0.1082], ["Si", 0.5, 0.1667, 0.1082], ["Si", 0.6667, 0.5, 0.1082], ["Si", 0.8333, 0.8333, 0.1082], ["Si", 0.6667, 1.0, 0.1082], ["Si", 0.8333, 0.3333, 0.1082], ["Si", 0.0, 0.6667, 0.1082], ["Si", 0.0, 0.1667, 0.1082], ["C", 0.1667, 0.6667, 0.1218], ["C", 0.3333, 0.0, 0.1218], ["C", 0.1667, 0.1667, 0.1218], ["C", 0.3333, 0.5, 0.1218], ["C", 0.5, 0.8333, 0.1218], ["C", 0.5, 0.3333, 0.1218], ["C", 0.6667, 0.6667, 0.1218], ["C", 0.8333, 0.0, 0.1218], ["C", 0.6667, 0.1667, 0.1218], ["C", 0.8333, 0.5, 0.1218], ["C", 0.0, 0.8333, 0.1218], ["C", 0.0, 0.3333, 0.1218], ["Si", 0.1667, 0.6667, 0.1624], ["Si", 0.3333, 0.0, 0.1624], ["Si", 0.1667, 0.1667, 0.1624], ["Si", 0.3333, 0.5, 0.1624], ["Si", 0.5, 0.8333, 0.1624], ["Si", 0.5, 0.3333, 0.1624], ["Si", 0.6667, 0.6667, 0.1624], ["Si", 0.8333, 0.0, 0.1624], ["Si", 0.6667, 0.1667, 0.1624], ["Si", 0.8333, 0.5, 0.1624], ["Si", 0.0, 0.8333, 0.1624], ["Si", 0.0, 0.3333, 0.1624], ["C", 1.0, 0.5, 0.1758], ["C", 0.1667, 0.8333, 0.1758], ["C", 0.0, 0.0, 0.1758], ["C", 0.1667, 0.3333, 0.1758], ["C", 0.3333, 0.6667, 0.1758], ["C", 0.3333, 0.1667, 0.1758], ["C", 0.5, 0.5, 0.1758], ["C", 0.6667, 0.8333, 0.1758], ["C", 0.5, 1.0, 0.1758], ["C", 0.6667, 0.3333, 0.1758], ["C", 0.8333, 0.6667, 0.1758], ["C", 0.8333, 0.1667, 0.1758], ["Si", 1.0, 0.5, 0.2165], ["Si", 0.1667, 0.8333, 0.2165], ["Si", 0.0, 0.0, 0.2165], ["Si", 0.1667, 0.3333, 0.2165], ["Si", 0.3333, 0.6667, 0.2165], ["Si", 0.3333, 0.1667, 0.2165], ["Si", 0.5, 0.5, 0.2165], ["Si", 0.6667, 0.8333, 0.2165], ["Si", 0.5, 1.0, 0.2165], ["Si", 0.6667, 0.3333, 0.2165], ["Si", 0.8333, 0.6667, 0.2165], ["Si", 0.8333, 0.1667, 0.2165], ["C", 0.1667, 0.6667, 0.23], ["C", 0.3333, 0.0, 0.23], ["C", 0.1667, 0.1667, 0.23], ["C", 0.3333, 0.5, 0.23], ["C", 0.5, 0.8333, 0.23], ["C", 0.5, 0.3333, 0.23], ["C", 0.6667, 0.6667, 0.23], ["C", 0.8333, 0.0, 0.23], ["C", 0.6667, 0.1667, 0.23], ["C", 0.8333, 0.5, 0.23], ["C", 0.0, 0.8333, 0.23], ["C", 0.0, 0.3333, 0.23], ["H", 0.1667, 0.6667, 0.253], ["H", 0.3333, 0.0, 0.253], ["H", 0.1667, 0.1667, 0.253], ["H", 0.3333, 0.5, 0.253], ["H", 0.5, 0.8333, 0.253], ["H", 0.5, 0.3333, 0.253], ["H", 0.6667, 0.6667, 0.253], ["H", 0.8333, 0.0, 0.253], ["H", 0.6667, 0.1667, 0.253], ["H", 0.8333, 0.5, 0.253], ["H", 0.0, 0.8333, 0.253], ["H", 0.0, 0.3333, 0.253], ["Sc", 0.9817, 0.7963, 0.6553], ["O", 0.7074, 0.2608, 0.7909], ["O", 0.4886, 0.0053, 0.9646], ["O", 0.5777, 0.6814, 0.8411], ["O", 0.0004, 0.1698, 0.8558], ["O", 0.3298, 0.1742, 0.9633], ["O", 0.2814, 0.6783, 0.6801], ["Sc", 0.6142, 0.085, 0.708], ["Sc", 0.8329, 0.0072, 0.6535], ["Sc", 0.6977, 0.8013, 0.7072], ["Sc", 0.5315, 0.7777, 0.8757], ["O", 0.0604, 0.9733, 0.9105], ["O", 0.5272, 0.282, 0.9022], ["O", 0.4991, 0.9709, 0.7453], ["O", 0.1636, 0.343, 0.6232], ["O", 0.2436, 0.3107, 0.8987], ["O", 0.8232, 0.6658, 0.6244], ["O", 0.5007, 0.5051, 0.9642], ["O", 0.6353, 0.9428, 0.7939], ["Sc", 0.8265, 0.3263, 0.646], ["O", 0.1599, 0.3248, 0.9641], ["O", 0.2981, 0.6193, 0.8792], ["O", 0.6566, 0.3218, 0.6242], ["O", 0.9834, 0.4074, 0.677], ["Nb", 0.47, 0.5284, 0.8177], ["O", 0.439, 0.0935, 0.7985], ["O", 0.9985, 0.4983, 0.9653], ["Nb", 0.1189, 0.6046, 0.8822], ["O", 0.6666, 0.833, 0.6246], ["O", 0.1881, 0.8458, 0.9661], ["O", 0.6954, 0.1642, 0.9136], ["O", 0.2188, 0.4722, 0.7293], ["O", 0.54, 0.6158, 0.6854], ["O", 0.995, 0.4891, 0.6231], ["O", 0.6789, 0.2663, 0.6795], ["O", 0.5063, 0.9426, 0.856], ["O", 0.9456, 0.4435, 0.9022], ["Sc", 0.1917, 0.3513, 0.8573], ["Sc", 0.8433, 0.44, 0.7047], ["Nb", 0.3559, 0.5846, 0.7032], ["O", 0.4978, 0.6396, 0.7824], ["O", 0.9492, 0.5668, 0.7374], ["Sc", 0.8788, 0.3918, 0.7634], ["O", 0.1527, 0.7343, 0.9162], ["Nb", 0.233, 0.084, 0.7146], ["O", 0.3885, 0.16, 0.7458], ["O", 0.8685, 0.2706, 0.7273], ["O", 0.2495, 0.414, 0.6767], ["O", 0.8257, 0.1619, 0.6243], ["Sc", 0.6028, 0.078, 0.8196], ["Sc", 0.1941, 0.2166, 0.6528], ["O", 0.4008, 0.3802, 0.8488], ["Sc", 0.0475, 0.292, 0.7073], ["Sc", 0.7338, 0.0118, 0.9309], ["O", 0.5367, 0.6122, 0.9026], ["Sc", 0.5474, 0.1135, 0.8825], ["O", 0.4347, 0.0075, 0.681], ["O", 0.6782, 0.3311, 0.964], ["O", 0.1119, 0.7028, 0.8509], ["O", 0.7041, 0.9862, 0.6896], ["Sc", 0.0204, 0.8351, 0.9422], ["O", 0.3442, 0.6884, 0.9639], ["O", 0.8272, 0.1681, 0.9646], ["Nb", 0.3337, 0.8433, 0.9365], ["O", 0.3807, 0.0078, 0.9151], ["Sc", 0.3264, 0.9574, 0.7663], ["O", 0.1624, 0.9088, 0.7409], ["Sc", 0.8843, 0.2649, 0.8757], ["O", 0.4951, 0.496, 0.6235], ["O", 0.852, 0.6851, 0.9634], ["O", 0.7342, 0.912, 0.8918], ["O", 0.0054, 0.0047, 0.6263], ["O", 0.1638, 0.8279, 0.6271], ["Sc", 0.1635, 0.6001, 0.8173], ["O", 0.1277, 0.163, 0.7251], ["O", 0.055, 0.4353, 0.8546], ["O", 0.1091, 0.9283, 0.688], ["O", 0.3413, 0.2062, 0.682], ["O", 0.2767, 0.4897, 0.8197], ["Sc", 0.4542, 0.409, 0.8907], ["O", 0.4903, 0.8335, 0.919], ["Sc", 0.6431, 0.6544, 0.6466], ["Sc", 0.3422, 0.8493, 0.6514], ["O", 0.3302, 0.1714, 0.6251], ["O", 0.0084, 0.1554, 0.6733], ["O", 0.7083, 0.2167, 0.8533], ["O", 0.6745, 0.3562, 0.7416], ["O", 0.5392, 0.4164, 0.7947], ["Sc", 0.9412, 0.0098, 0.8837], ["O", 0.4869, 0.0084, 0.6251], ["O", 0.3216, 0.6741, 0.6246], ["O", 0.3204, 0.7733, 0.786], ["O", 0.9427, 0.1541, 0.9133], ["O", 0.6701, 0.8434, 0.9631], ["Sc", 0.4978, 0.191, 0.9411], ["O", 0.8244, 0.7877, 0.7332], ["O", 0.9078, 0.6304, 0.6829], ["O", 0.4996, 0.7378, 0.7292], ["Nb", 0.5535, 0.2759, 0.7735], ["Sc", 0.1316, 0.1838, 0.9343], ["Sc", 0.8575, 0.3476, 0.9408], ["O", 0.8135, 0.8225, 0.6697], ["Sc", 0.4863, 0.1825, 0.6552], ["O", 0.0142, 0.0019, 0.9645], ["Sc", 0.1622, 0.5019, 0.6497], ["Sc", 0.5098, 0.6632, 0.9415], ["O", 0.0163, 0.4923, 0.7929], ["Sc", 0.9772, 0.754, 0.7217], ["Nb", 0.4982, 0.8073, 0.7702]]}, "structure_after_r2scan": {"lattice_angstrom": [[9.228, 5.328, 0.0], [-9.228, 5.328, 0.0], [0.0, 0.0, 46.524]], "sites_fractional": [["Si", 0.9986, 0.4984, 0.588], ["Si", 0.1649, 0.8309, 0.5907], ["Si", 0.0008, 0.9992, 0.5905], ["Si", 0.1647, 0.3331, 0.588], ["Si", 0.3315, 0.6665, 0.589], ["Si", 0.3321, 0.166, 0.5895], ["Si", 0.4959, 0.4966, 0.5888], ["Si", 0.6648, 0.8321, 0.5894], ["Si", 0.4974, 0.0007, 0.5896], ["Si", 0.6625, 0.3309, 0.5889], ["Si", 0.8302, 0.6642, 0.5891], ["Si", 0.8311, 0.1636, 0.5888], ["C", 0.165, 0.6664, 0.5757], ["C", 0.33, 0.998, 0.5762], ["C", 0.1655, 0.1657, 0.576], ["C", 0.3314, 0.5002, 0.5753], ["C", 0.4988, 0.834, 0.5763], ["C", 0.4977, 0.3313, 0.5754], ["C", 0.6643, 0.6654, 0.5756], ["C", 0.8333, 0.9983, 0.5763], ["C", 0.6649, 0.165, 0.5758], ["C", 0.8308, 0.498, 0.5758], ["C", 0.9993, 0.8319, 0.5768], ["C", 0.997, 0.3309, 0.5751], ["Si", 0.1664, 0.6669, 0.535], ["Si", 0.3324, 0.9993, 0.5353], ["Si", 0.1664, 0.1662, 0.5352], ["Si", 0.3331, 0.5003, 0.5349], ["Si", 0.4998, 0.8335, 0.5353], ["Si", 0.4996, 0.3328, 0.5349], ["Si", 0.6663, 0.6665, 0.5351], ["Si", 0.8335, 0.9996, 0.5353], ["Si", 0.6661, 0.1661, 0.535], ["Si", 0.8326, 0.4995, 0.535], ["Si", 0.0002, 0.8332, 0.5355], ["Si", 0.9993, 0.3326, 0.5347], ["C", 0.1667, 0.5, 0.5215], ["C", 0.3333, 0.8333, 0.5215], ["C", 0.1667, 1.0, 0.5215], ["C", 0.3333, 0.3333, 0.5215], ["C", 0.5, 0.6667, 0.5215], ["C", 0.5, 0.1667, 0.5215], ["C", 0.6667, 0.5, 0.5215], ["C", 0.8333, 0.8333, 0.5215], ["C", 0.6667, 1.0, 0.5215], ["C", 0.8333, 0.3333, 0.5215], ["C", 0.0, 0.6667, 0.5215], ["C", 0.0, 0.1667, 0.5215], ["Si", 0.1667, 0.5, 0.4808], ["Si", 0.3333, 0.8333, 0.4808], ["Si", 0.1667, 1.0, 0.4808], ["Si", 0.3333, 0.3333, 0.4808], ["Si", 0.5, 0.6667, 0.4808], ["Si", 0.5, 0.1667, 0.4808], ["Si", 0.6667, 0.5, 0.4808], ["Si", 0.8333, 0.8333, 0.4808], ["Si", 0.6667, 1.0, 0.4808], ["Si", 0.8333, 0.3333, 0.4808], ["Si", 0.0, 0.6667, 0.4808], ["Si", 0.0, 0.1667, 0.4808], ["C", 0.1667, 0.6667, 0.4672], ["C", 0.3333, 0.0, 0.4672], ["C", 0.1667, 0.1667, 0.4672], ["C", 0.3333, 0.5, 0.4672], ["C", 0.5, 0.8333, 0.4672], ["C", 0.5, 0.3333, 0.4672], ["C", 0.6667, 0.6667, 0.4672], ["C", 0.8333, 0.0, 0.4672], ["C", 0.6667, 0.1667, 0.4672], ["C", 0.8333, 0.5, 0.4672], ["C", 0.0, 0.8333, 0.4672], ["C", 0.0, 0.3333, 0.4672], ["Si", 0.1667, 0.6667, 0.4267], ["Si", 0.3333, 0.0, 0.4267], ["Si", 0.1667, 0.1667, 0.4267], ["Si", 0.3333, 0.5, 0.4267], ["Si", 0.5, 0.8333, 0.4267], ["Si", 0.5, 0.3333, 0.4267], ["Si", 0.6667, 0.6667, 0.4267], ["Si", 0.8333, 0.0, 0.4267], ["Si", 0.6667, 0.1667, 0.4267], ["Si", 0.8333, 0.5, 0.4267], ["Si", 0.0, 0.8333, 0.4267], ["Si", 0.0, 0.3333, 0.4267], ["C", 1.0, 0.5, 0.4133], ["C", 0.1667, 0.8333, 0.4133], ["C", 0.0, 0.0, 0.4133], ["C", 0.1667, 0.3333, 0.4133], ["C", 0.3333, 0.6667, 0.4133], ["C", 0.3333, 0.1667, 0.4133], ["C", 0.5, 0.5, 0.4133], ["C", 0.6667, 0.8333, 0.4133], ["C", 0.5, 1.0, 0.4133], ["C", 0.6667, 0.3333, 0.4133], ["C", 0.8333, 0.6667, 0.4133], ["C", 0.8333, 0.1667, 0.4133], ["Si", 1.0, 0.5, 0.3726], ["Si", 0.1667, 0.8333, 0.3726], ["Si", 0.0, 0.0, 0.3726], ["Si", 0.1667, 0.3333, 0.3726], ["Si", 0.3333, 0.6667, 0.3726], ["Si", 0.3333, 0.1667, 0.3726], ["Si", 0.5, 0.5, 0.3726], ["Si", 0.6667, 0.8333, 0.3726], ["Si", 0.5, 1.0, 0.3726], ["Si", 0.6667, 0.3333, 0.3726], ["Si", 0.8333, 0.6667, 0.3726], ["Si", 0.8333, 0.1667, 0.3726], ["C", 0.1667, 0.6667, 0.359], ["C", 0.3333, 0.0, 0.359], ["C", 0.1667, 0.1667, 0.359], ["C", 0.3333, 0.5, 0.359], ["C", 0.5, 0.8333, 0.359], ["C", 0.5, 0.3333, 0.359], ["C", 0.6667, 0.6667, 0.359], ["C", 0.8333, 0.0, 0.359], ["C", 0.6667, 0.1667, 0.359], ["C", 0.8333, 0.5, 0.359], ["C", 0.0, 0.8333, 0.359], ["C", 0.0, 0.3333, 0.359], ["H", 0.1667, 0.6667, 0.336], ["H", 0.3333, 0.0, 0.336], ["H", 0.1667, 0.1667, 0.336], ["H", 0.3333, 0.5, 0.336], ["H", 0.5, 0.8333, 0.336], ["H", 0.5, 0.3333, 0.336], ["H", 0.6667, 0.6667, 0.336], ["H", 0.8333, 0.0, 0.336], ["H", 0.6667, 0.1667, 0.336], ["H", 0.8333, 0.5, 0.336], ["H", 0.0, 0.8333, 0.336], ["H", 0.0, 0.3333, 0.336], ["Si", 0.001, 0.5003, 0.0], ["Si", 0.1718, 0.8355, 0.0019], ["Si", 0.0041, 0.0009, 0.9998], ["Si", 0.1656, 0.3323, 0.9986], ["Si", 0.3345, 0.6677, 1.0], ["Si", 0.3324, 0.1687, 0.9992], ["Si", 0.5009, 0.4995, 0.9994], ["Si", 0.67, 0.8351, 0.9994], ["Si", 0.5001, 0.0011, 0.0007], ["Si", 0.6706, 0.3349, 1.0], ["Si", 0.8356, 0.6678, 0.9987], ["Si", 0.8347, 0.1665, 0.0001], ["C", 0.1686, 0.667, 0.0135], ["C", 0.3356, 0.0036, 0.0139], ["C", 0.1679, 0.1679, 0.0133], ["C", 0.3332, 0.5001, 0.0126], ["C", 0.5022, 0.8346, 0.0131], ["C", 0.5018, 0.3333, 0.0127], ["C", 0.6686, 0.6677, 0.0127], ["C", 0.8361, 0.0003, 0.0128], ["C", 0.6678, 0.1667, 0.0134], ["C", 0.8345, 0.5017, 0.0132], ["C", 0.0026, 0.8338, 0.0133], ["C", 0.0007, 0.3333, 0.0134], ["Si", 0.1668, 0.6662, 0.0542], ["Si", 0.3338, 0.0011, 0.0543], ["Si", 0.1669, 0.1669, 0.0539], ["Si", 0.3329, 0.4998, 0.0536], ["Si", 0.5005, 0.8334, 0.0539], ["Si", 0.5002, 0.3332, 0.0537], ["Si", 0.6671, 0.6668, 0.0536], ["Si", 0.8339, 1.0, 0.0538], ["Si", 0.6668, 0.1666, 0.0541], ["Si", 0.8332, 0.5003, 0.0538], ["Si", 0.0002, 0.8333, 0.054], ["Si", 0.0001, 0.3331, 0.0538], ["C", 0.1667, 0.5, 0.0675], ["C", 0.3333, 0.8333, 0.0675], ["C", 0.1667, 1.0, 0.0675], ["C", 0.3333, 0.3333, 0.0675], ["C", 0.5, 0.6667, 0.0675], ["C", 0.5, 0.1667, 0.0675], ["C", 0.6667, 0.5, 0.0675], ["C", 0.8333, 0.8333, 0.0675], ["C", 0.6667, 1.0, 0.0675], ["C", 0.8333, 0.3333, 0.0675], ["C", 0.0, 0.6667, 0.0675], ["C", 0.0, 0.1667, 0.0675], ["Si", 0.1667, 0.5, 0.1082], ["Si", 0.3333, 0.8333, 0.1082], ["Si", 0.1667, 1.0, 0.1082], ["Si", 0.3333, 0.3333, 0.1082], ["Si", 0.5, 0.6667, 0.1082], ["Si", 0.5, 0.1667, 0.1082], ["Si", 0.6667, 0.5, 0.1082], ["Si", 0.8333, 0.8333, 0.1082], ["Si", 0.6667, 1.0, 0.1082], ["Si", 0.8333, 0.3333, 0.1082], ["Si", 0.0, 0.6667, 0.1082], ["Si", 0.0, 0.1667, 0.1082], ["C", 0.1667, 0.6667, 0.1218], ["C", 0.3333, 0.0, 0.1218], ["C", 0.1667, 0.1667, 0.1218], ["C", 0.3333, 0.5, 0.1218], ["C", 0.5, 0.8333, 0.1218], ["C", 0.5, 0.3333, 0.1218], ["C", 0.6667, 0.6667, 0.1218], ["C", 0.8333, 0.0, 0.1218], ["C", 0.6667, 0.1667, 0.1218], ["C", 0.8333, 0.5, 0.1218], ["C", 0.0, 0.8333, 0.1218], ["C", 0.0, 0.3333, 0.1218], ["Si", 0.1667, 0.6667, 0.1624], ["Si", 0.3333, 0.0, 0.1624], ["Si", 0.1667, 0.1667, 0.1624], ["Si", 0.3333, 0.5, 0.1624], ["Si", 0.5, 0.8333, 0.1624], ["Si", 0.5, 0.3333, 0.1624], ["Si", 0.6667, 0.6667, 0.1624], ["Si", 0.8333, 0.0, 0.1624], ["Si", 0.6667, 0.1667, 0.1624], ["Si", 0.8333, 0.5, 0.1624], ["Si", 0.0, 0.8333, 0.1624], ["Si", 0.0, 0.3333, 0.1624], ["C", 1.0, 0.5, 0.1758], ["C", 0.1667, 0.8333, 0.1758], ["C", 0.0, 0.0, 0.1758], ["C", 0.1667, 0.3333, 0.1758], ["C", 0.3333, 0.6667, 0.1758], ["C", 0.3333, 0.1667, 0.1758], ["C", 0.5, 0.5, 0.1758], ["C", 0.6667, 0.8333, 0.1758], ["C", 0.5, 1.0, 0.1758], ["C", 0.6667, 0.3333, 0.1758], ["C", 0.8333, 0.6667, 0.1758], ["C", 0.8333, 0.1667, 0.1758], ["Si", 1.0, 0.5, 0.2165], ["Si", 0.1667, 0.8333, 0.2165], ["Si", 0.0, 0.0, 0.2165], ["Si", 0.1667, 0.3333, 0.2165], ["Si", 0.3333, 0.6667, 0.2165], ["Si", 0.3333, 0.1667, 0.2165], ["Si", 0.5, 0.5, 0.2165], ["Si", 0.6667, 0.8333, 0.2165], ["Si", 0.5, 1.0, 0.2165], ["Si", 0.6667, 0.3333, 0.2165], ["Si", 0.8333, 0.6667, 0.2165], ["Si", 0.8333, 0.1667, 0.2165], ["C", 0.1667, 0.6667, 0.23], ["C", 0.3333, 0.0, 0.23], ["C", 0.1667, 0.1667, 0.23], ["C", 0.3333, 0.5, 0.23], ["C", 0.5, 0.8333, 0.23], ["C", 0.5, 0.3333, 0.23], ["C", 0.6667, 0.6667, 0.23], ["C", 0.8333, 0.0, 0.23], ["C", 0.6667, 0.1667, 0.23], ["C", 0.8333, 0.5, 0.23], ["C", 0.0, 0.8333, 0.23], ["C", 0.0, 0.3333, 0.23], ["H", 0.1667, 0.6667, 0.253], ["H", 0.3333, 0.0, 0.253], ["H", 0.1667, 0.1667, 0.253], ["H", 0.3333, 0.5, 0.253], ["H", 0.5, 0.8333, 0.253], ["H", 0.5, 0.3333, 0.253], ["H", 0.6667, 0.6667, 0.253], ["H", 0.8333, 0.0, 0.253], ["H", 0.6667, 0.1667, 0.253], ["H", 0.8333, 0.5, 0.253], ["H", 0.0, 0.8333, 0.253], ["H", 0.0, 0.3333, 0.253], ["Sc", 0.9837, 0.7873, 0.6554], ["O", 0.716, 0.25, 0.7906], ["O", 0.4876, 0.0009, 0.9648], ["O", 0.5758, 0.6625, 0.842], ["O", 0.9932, 0.1472, 0.8551], ["O", 0.3312, 0.1706, 0.9633], ["O", 0.2871, 0.6725, 0.6801], ["Sc", 0.6149, 0.0755, 0.7076], ["Sc", 0.8372, 0.0029, 0.6532], ["Sc", 0.7042, 0.7942, 0.7071], ["Sc", 0.5328, 0.7691, 0.8763], ["O", 0.0632, 0.9641, 0.9106], ["O", 0.5308, 0.2774, 0.9021], ["O", 0.5047, 0.9594, 0.7456], ["O", 0.1638, 0.3382, 0.6232], ["O", 0.242, 0.2963, 0.897], ["O", 0.8248, 0.6622, 0.6244], ["O", 0.4998, 0.5021, 0.9646], ["O", 0.64, 0.9292, 0.7942], ["Sc", 0.8309, 0.3272, 0.6459], ["O", 0.1584, 0.3196, 0.9638], ["O", 0.3055, 0.6321, 0.879], ["O", 0.6595, 0.321, 0.6244], ["O", 0.9888, 0.3976, 0.6769], ["Nb", 0.4734, 0.5126, 0.8177], ["O", 0.4484, 0.0849, 0.7985], ["O", 0.9963, 0.495, 0.9653], ["Nb", 0.1196, 0.5966, 0.8825], ["O", 0.6683, 0.8316, 0.6248], ["O", 0.188, 0.8427, 0.9662], ["O", 0.6976, 0.157, 0.9138], ["O", 0.2267, 0.4655, 0.729], ["O", 0.5457, 0.6086, 0.6851], ["O", 0.9991, 0.4896, 0.6234], ["O", 0.6831, 0.2586, 0.6796], ["O", 0.514, 0.9374, 0.8561], ["O", 0.9482, 0.4347, 0.9026], ["Sc", 0.1887, 0.3204, 0.8551], ["Sc", 0.8508, 0.4306, 0.7052], ["Nb", 0.3624, 0.5778, 0.7028], ["O", 0.4986, 0.6262, 0.7831], ["O", 0.9555, 0.5576, 0.7381], ["Sc", 0.8899, 0.3812, 0.7637], ["O", 0.1555, 0.7274, 0.9164], ["Nb", 0.2406, 0.0744, 0.7143], ["O", 0.3986, 0.1493, 0.7453], ["O", 0.8815, 0.2653, 0.7276], ["O", 0.255, 0.4069, 0.6764], ["O", 0.8283, 0.1615, 0.6247], ["Sc", 0.6118, 0.0686, 0.82], ["Sc", 0.1993, 0.2119, 0.6521], ["O", 0.4035, 0.3599, 0.8479], ["Sc", 0.0571, 0.2841, 0.7068], ["Sc", 0.7351, 0.0041, 0.9315], ["O", 0.526, 0.6002, 0.9029], ["Sc", 0.5521, 0.1089, 0.8826], ["O", 0.4371, 0.9997, 0.6811], ["O", 0.6772, 0.3262, 0.9641], ["O", 0.1014, 0.6828, 0.8504], ["O", 0.7077, 0.9786, 0.6898], ["Sc", 0.0192, 0.8275, 0.9428], ["O", 0.3441, 0.684, 0.9641], ["O", 0.8279, 0.164, 0.9647], ["Nb", 0.3358, 0.8398, 0.9369], ["O", 0.3826, 0.0028, 0.9148], ["Sc", 0.3326, 0.9467, 0.7665], ["O", 0.1696, 0.9006, 0.7412], ["Sc", 0.8913, 0.2551, 0.8767], ["O", 0.4943, 0.4952, 0.6235], ["O", 0.8497, 0.6803, 0.9637], ["O", 0.7352, 0.8951, 0.8938], ["O", 0.0075, 0.0026, 0.6261], ["O", 0.166, 0.8253, 0.6271], ["Sc", 0.1711, 0.5869, 0.8182], ["O", 0.1384, 0.1553, 0.7255], ["O", 0.0704, 0.423, 0.8568], ["O", 0.1144, 0.9161, 0.6883], ["O", 0.3455, 0.1971, 0.6816], ["O", 0.2791, 0.4707, 0.8198], ["Sc", 0.4547, 0.4006, 0.8898], ["O", 0.4941, 0.8306, 0.9195], ["Sc", 0.6461, 0.6519, 0.646], ["Sc", 0.3431, 0.8426, 0.6509], ["O", 0.334, 0.169, 0.6249], ["O", 0.0152, 0.1452, 0.6735], ["O", 0.7164, 0.2075, 0.8537], ["O", 0.6832, 0.3443, 0.7414], ["O", 0.5472, 0.4056, 0.7944], ["Sc", 0.9398, 0.9948, 0.8843], ["O", 0.4873, 0.0049, 0.6251], ["O", 0.3231, 0.6707, 0.6244], ["O", 0.3256, 0.7631, 0.7866], ["O", 0.9432, 0.1437, 0.9129], ["O", 0.6698, 0.8384, 0.9636], ["Sc", 0.4982, 0.1859, 0.9411], ["O", 0.8324, 0.7799, 0.7327], ["O", 0.9119, 0.6201, 0.6832], ["O", 0.5059, 0.7272, 0.7296], ["Nb", 0.562, 0.2652, 0.7732], ["Sc", 0.1333, 0.1774, 0.9344], ["Sc", 0.8566, 0.3427, 0.9414], ["O", 0.8182, 0.817, 0.6695], ["Sc", 0.4908, 0.1752, 0.6544], ["O", 0.0145, 0.9975, 0.9643], ["Sc", 0.167, 0.4966, 0.6495], ["Sc", 0.5091, 0.6584, 0.9419], ["O", 0.0278, 0.4714, 0.7938], ["Sc", 0.985, 0.7452, 0.7218], ["Nb", 0.5024, 0.7949, 0.7704]]}, "definitions": "The barrier for holes is the channel's valence edge less the insulator's, and that for electrons is the insulator's conduction edge less the channel's. By our own rule, the glass's valence edge passes over one filled level for every 20 anions, which in oxides usually puts it 0.2 to 0.7 eV under the highest, and with nitrogen can put it further. Its conduction edge passes over up to as many empty levels that are spread over fewer than ten atoms.", "run_times": ["r²SCAN and HSE06 on the channel's crystal (8 atoms): 8 s on 16 vCPUs (Intel Xeon).", "melt, quench and vibrations of the glass with PET-MAD, 6 runs (108 atoms): 2,754 to 2,903 s each on 4 vCPUs (AMD EPYC).", "r²SCAN relaxation of the glass in the DFT code, 6 runs (108 atoms): 147 to 1,071 s each on 16 vCPUs (AMD EPYC, Intel Xeon).", "levels of the glass in the DFT code, once with HSE06 and twice with dielectric-dependent PBE0, 6 runs (108 atoms): 247 to 573 s each on 16 vCPUs (AMD EPYC, Intel Xeon).", "melt and quench of the insulator on the channel with PET-MAD, 10 runs (277 atoms): 581 to 1,814 s each on 16 vCPUs (AMD EPYC, Intel Xeon).", "r²SCAN relaxation of the stack in the DFT code, 10 runs (373 atoms): 187 to 442 s each on 16 vCPUs (Intel Xeon)."]}